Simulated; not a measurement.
{"formula": "La4Cu3Ag", "space_group": "Pmm2", "property": "Bader charges", "method": {"name": "r²SCAN, with Bader's analysis of the density", "program": "our DFT code", "known_error": "In our tests on over 100 crystals, our DFT code's and VASP's mean charges of an element differed by 0.01 e in the median, and by about 0.3 e at most, in perchlorates, where our DFT code's match a calculation with all the electrons."}, "notes": ["Sites are numbered by element in the order of the structure's list, and are given only where an element's atoms differ by 0.05 e or more.", "A Bader charge is not an oxidation state: in a salt it's usually smaller, and in an alloy it also counts how the atoms share the space.", "Our own script averages the atoms' charges, and gives any maximum of the density on a bond between two like atoms of a non-metal or metalloid to those atoms.", "Electrons between the atoms, as in an electride, count as an atom's unless the density has a maximum there."], "caution": "The crystal's structure or ground state is in some doubt; see the notes after the results.", "values": {"mean_charges_e": {"La": 1.15, "Cu": -1.11, "Ag": -1.25}, "charges_of_unlike_sites_e": {"La1": 1.19, "La2": 1.14, "La3": 1.1, "La4": 1.15, "Cu1": -1.13, "Cu2": -1.13, "Cu3": -1.08}, "mean_basin_volumes_Å3": {"La": 26.7, "Cu": 24.1, "Ag": 28.5}}, "structure": {"cell": {"a": 4.089, "b": 4.69, "c": 10.827}, "sites": [["La", "1a", 0, 0, 0], ["La", "1b", 0, 0.5, 0.2961], ["La", "1c", 0.5, 0, 0.503], ["La", "1d", 0.5, 0.5, 0.7758], ["Cu", "1a", 0, 0, 0.7029], ["Cu", "1b", 0, 0.5, 0.5807], ["Cu", "1c", 0.5, 0, 0.2141], ["Ag", "1d", 0.5, 0.5, 0.078]], "relaxed_in": "r²SCAN", "starting_structure": "a calculated one from the Alexandria database"}, "ground_state": {"method": "r²SCAN", "program": "our DFT code", "energy_above_hull_meV_per_atom": 24, "magnetic_order": "ferromagnetic", "kind_of_order_is_decided_in_this_method": false}, "notes_on_the_results": {"notes": ["The remaining notes are on the crystal's structure and ground state.", "The magnetic order is undecided, since the lowest states are too close to rank with confidence. DFT often gives a metal weak moments that the real one lacks, so this one's may not be real."]}, "run_times": {"this_property": ["Our DFT code, r²SCAN single point with Bader charges (8 atoms, 432 k-points, spin-polarised): 1.9 min on 16 vCPUs (AMD EPYC)."]}}